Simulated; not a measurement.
{"material": "amorphous Ca₀.₅Ti₀.₅O₁.₀₉N₀.₂₇ on 4H-SiC", "family": "amorphous insulators on GaN and silicon carbide", "design": {"channel": "4H-SiC", "host": "Ti", "guest": "Ca", "share": 0.5, "nitrogen": 0.2}, "what": "one cell of amorphous Ca₀.₅Ti₀.₅O₁.₀₉N₀.₂₇", "formula": "Ca23Ti23N12O51", "method": "Quenched from the melt with the learned potential PET-MAD, which also gave the vibrations, and relaxed with its cell in r²SCAN (our DFT code). The gap with vibrations is from one snapshot, so its difference from the gap at rest is noisy. A gap is at Γ. It passes over one filled level for every 20 anions, and up to as many empty ones that are spread over fewer than ten atoms. The optical permittivity is from r²SCAN in VASP.", "check_against_measurements": {"summary": "Barriers for holes were compared with 18 photoemission values from three groups, mostly of simple oxides on GaN. A change of insulator within one group's values was 0.63 eV off, against 1.03 eV for predicting no change, but among the metal oxides alone it was hardly better than predicting no change. Barriers for electrons failed the same check (1.6 eV off, no better than no change), and oxynitrides, the interface's own dipole and the other properties are unchecked.", "properties": {"barrier for holes": {"bar": "missed, with an error in a change of 0.63 eV, where 0.5 was allowed and predicting no change gives 1.03", "least_change_taken_as_resolved": "0.65 eV"}}, "failed": {"barrier for electrons": "an error in a change of 1.63 eV, against a bar of 0.50 and 1.60 for predicting no change"}}, "known_limit": "Against 12 measured cases on GaN and SiC, ten of this method's conduction edges were within about 0.8 eV, as often high as low. MgO's was about 3 eV too low, and that of an oxide of Al and Ti 1.5 eV too high. So a change in the barrier for electrons between insulators was no better than predicting none.", "caveats": ["By our own rule, a cell is partly crystallised if its cations' strongest Bragg peak is over half a perfect crystal's. Glassy ones have 0.15 to 0.4 of it, and some lie between.", "The hybrid's gaps of these glasses can miss those of real films by about 2 eV either way. Silica's is 9.9 eV against a measured 8.9 (Afanas'ev and Stesmans, 2000), and MgO's barriers on GaN are 2.3 eV for holes and 0.1 for electrons, against a measured 1.2 and 2.8 (Supardan and colleagues, 2019)."], "quench_ps": 13.8, "partly_crystallised": false, "density_g_cm3": 3.201, "optical_permittivity_zz": 4.176, "gap_ev": {"r2scan": 2.969, "hse06": 3.877, "dielectric_dependent_pbe0": 4.544, "dielectric_dependent_pbe0_with_vibrations": 4.68}, "cations": {"Ca": {"anions_around": 5.957, "median_bond_angstrom": 2.399}, "Ti": {"anions_around": 4.609, "median_bond_angstrom": 1.897}}, "largest_force_left_ev_angstrom": 0.045, "structure_from_learned_potential": {"lattice_angstrom": [[11.692, 0.0, 0.0], [0.0, 11.692, 0.0], [0.0, 0.0, 11.692]], "sites_fractional": [["Ca", 0.2644, 0.0774, 0.3308], ["Ti", 0.4383, 0.5805, 0.3776], ["Ca", 0.6552, 0.1236, 0.3108], ["O", 0.2815, 0.6275, 0.4076], ["O", 0.0855, 0.234, 0.9741], ["O", 0.234, 0.8452, 0.6157], ["Ti", 0.4182, 0.0569, 0.8247], ["O", 0.7891, 0.9789, 0.6743], ["O", 0.8615, 0.0655, 0.3482], ["Ca", 0.7711, 0.1105, 0.0081], ["O", 0.6666, 0.2094, 0.496], ["O", 0.8815, 0.1436, 0.5659], ["Ti", 0.8997, 0.5069, 0.6697], ["O", 0.2823, 0.1134, 0.7793], ["Ca", 0.364, 0.3437, 0.236], ["Ca", 0.211, 0.1558, 0.6024], ["O", 0.9786, 0.4097, 0.8033], ["O", 0.136, 0.9995, 0.0219], ["Ca", 0.6526, 0.6082, 0.2169], ["Ca", 0.6295, 0.9112, 0.762], ["Ti", 0.8025, 0.2821, 0.5225], ["O", 0.1011, 0.1174, 0.448], ["O", 0.0766, 0.036, 0.247], ["O", 0.6684, 0.9782, 0.4504], ["O", 0.1905, 0.754, 0.8465], ["O", 0.4995, 0.9903, 0.2793], ["O", 0.4134, 0.4441, 0.4516], ["Ca", 0.5905, 0.3053, 0.7386], ["O", 0.5753, 0.4957, 0.6601], ["Ti", 0.7412, 0.8563, 0.0074], ["O", 0.894, 0.6136, 0.7821], ["O", 0.3782, 0.6214, 0.0047], ["N", 0.7839, 0.3905, 0.6429], ["O", 0.2129, 0.4147, 0.7898], ["Ti", 0.9109, 0.0754, 0.7043], ["Ti", 0.4701, 0.4923, 0.9666], ["Ti", 0.9924, 0.1627, 0.3431], ["O", 0.0482, 0.5001, 0.6165], ["O", 0.6637, 0.2132, 0.1332], ["O", 0.5408, 0.0838, 0.7348], ["O", 0.4526, 0.4019, 0.8431], ["Ti", 0.1274, 0.1292, 0.1184], ["O", 0.0269, 0.9795, 0.6912], ["Ca", 0.1115, 0.0606, 0.8522], ["Ti", 0.7246, 0.3564, 0.0924], ["N", 0.8388, 0.3144, 0.9858], ["O", 0.1285, 0.5297, 0.023], ["O", 0.0308, 0.2408, 0.2115], ["N", 0.9136, 0.3091, 0.4041], ["Ti", 0.5357, 0.6385, 0.7165], ["Ca", 0.844, 0.7768, 0.6819], ["O", 0.6285, 0.9538, 0.9632], ["Ti", 0.5273, 0.3199, 0.4577], ["Ca", 0.2914, 0.2854, 0.9323], ["Ca", 0.7464, 0.6046, 0.9204], ["N", 0.8021, 0.4452, 0.1972], ["O", 0.5637, 0.6258, 0.8691], ["Ca", 0.3632, 0.4388, 0.6519], ["Ti", 0.3432, 0.889, 0.5097], ["O", 0.7837, 0.8047, 0.8695], ["Ca", 0.0204, 0.4215, 0.1482], ["N", 0.829, 0.6019, 0.5418], ["O", 0.4675, 0.274, 0.5984], ["Ti", 0.8113, 0.9951, 0.4962], ["Ti", 0.851, 0.4476, 0.349], ["N", 0.9725, 0.5509, 0.3478], ["N", 0.4783, 0.2252, 0.3534], ["O", 0.3641, 0.4148, 0.056], ["Ti", 0.6897, 0.5206, 0.5431], ["Ca", 0.0749, 0.9168, 0.5072], ["O", 0.6451, 0.7389, 0.665], ["O", 0.5089, 0.7402, 0.298], ["Ca", 0.1423, 0.4705, 0.4255], ["O", 0.2016, 0.3424, 0.5687], ["O", 0.3306, 0.0417, 0.5121], ["O", 0.581, 0.6047, 0.4564], ["Ca", 0.5192, 0.0799, 0.5393], ["Ca", 0.4573, 0.0872, 0.1137], ["Ti", 0.3045, 0.7833, 0.7482], ["Ca", 0.6368, 0.7891, 0.4536], ["Ca", 0.1025, 0.5777, 0.8432], ["Ca", 0.9317, 0.907, 0.2498], ["O", 0.677, 0.7256, 0.0652], ["O", 0.05, 0.7792, 0.3622], ["N", 0.2721, 0.1695, 0.1514], ["Ti", 0.2534, 0.553, 0.1094], ["Ca", 0.2246, 0.8338, 0.0266], ["O", 0.6204, 0.4658, 0.0285], ["N", 0.2911, 0.8699, 0.3534], ["Ti", 0.424, 0.8615, 0.2517], ["N", 0.2248, 0.7025, 0.1732], ["N", 0.8814, 0.8562, 0.4929], ["O", 0.4846, 0.8746, 0.5547], ["O", 0.4086, 0.8873, 0.8304], ["Ca", 0.4954, 0.7738, 0.9839], ["Ti", 0.9082, 0.6881, 0.4072], ["O", 0.8355, 0.9479, 0.09], ["O", 0.6971, 0.413, 0.4266], ["O", 0.206, 0.4589, 0.2309], ["Ti", 0.9578, 0.2764, 0.8891], ["O", 0.3968, 0.8905, 0.0997], ["O", 0.4421, 0.1507, 0.9395], ["Ti", 0.1071, 0.3652, 0.6927], ["Ti", 0.2003, 0.7341, 0.3202], ["O", 0.4715, 0.5195, 0.2456], ["O", 0.055, 0.2155, 0.7256], ["O", 0.7922, 0.72, 0.3141], ["O", 0.8966, 0.1234, 0.8553], ["N", 0.3785, 0.6546, 0.7021]]}, "structure_after_r2scan": {"lattice_angstrom": [[10.978, -0.359, -0.03], [-0.359, 11.718, 0.098], [-0.03, 0.098, 12.138]], "sites_fractional": [["Ca", 0.2736, 0.0517, 0.3172], ["Ti", 0.4436, 0.5757, 0.3815], ["Ca", 0.6297, 0.1254, 0.3053], ["O", 0.2831, 0.6255, 0.4055], ["O", 0.0732, 0.2132, 0.9686], ["O", 0.2099, 0.8109, 0.6163], ["Ti", 0.4138, 0.0625, 0.811], ["O", 0.7583, 0.003, 0.6502], ["O", 0.8545, 0.0806, 0.3479], ["Ca", 0.72, 0.1284, 0.0068], ["O", 0.6566, 0.2334, 0.4717], ["O", 0.8819, 0.163, 0.5522], ["Ti", 0.9103, 0.5233, 0.6873], ["O", 0.2834, 0.1223, 0.7491], ["Ca", 0.3739, 0.3284, 0.2274], ["Ca", 0.2627, 0.1786, 0.5623], ["O", 0.9617, 0.4025, 0.8055], ["O", 0.2218, 0.0203, 0.9777], ["Ca", 0.657, 0.6156, 0.213], ["Ca", 0.6302, 0.9217, 0.7735], ["Ti", 0.8083, 0.3062, 0.5052], ["O", 0.1083, 0.1146, 0.4266], ["O", 0.1158, 0.9691, 0.1742], ["O", 0.6514, 0.9817, 0.4351], ["O", 0.1919, 0.758, 0.8612], ["O", 0.4809, 0.9938, 0.2507], ["O", 0.3953, 0.4388, 0.4605], ["Ca", 0.5954, 0.303, 0.7434], ["O", 0.5856, 0.5019, 0.669], ["Ti", 0.7447, 0.8765, 0.0093], ["O", 0.9079, 0.6248, 0.7987], ["O", 0.3804, 0.608, 0.0184], ["N", 0.7919, 0.395, 0.6288], ["O", 0.2162, 0.3968, 0.7959], ["Ti", 0.8905, 0.0987, 0.6963], ["Ti", 0.4814, 0.4908, 0.9729], ["Ti", 0.9891, 0.1852, 0.352], ["O", 0.0675, 0.5152, 0.6508], ["O", 0.6507, 0.2356, 0.1493], ["O", 0.5417, 0.0897, 0.7222], ["O", 0.4662, 0.4037, 0.8504], ["Ti", 0.1446, 0.1053, 0.0949], ["O", 0.9927, 0.9828, 0.698], ["Ca", 0.1143, 0.0589, 0.8335], ["Ti", 0.7342, 0.3698, 0.1033], ["N", 0.8384, 0.3113, 0.9992], ["O", 0.1298, 0.4995, 0.0198], ["O", 0.0306, 0.1879, 0.2097], ["N", 0.9486, 0.3377, 0.3964], ["Ti", 0.5465, 0.6392, 0.7321], ["Ca", 0.8585, 0.7963, 0.696], ["O", 0.61, 0.9515, 0.9679], ["Ti", 0.4985, 0.31, 0.469], ["Ca", 0.3042, 0.2795, 0.9308], ["Ca", 0.7696, 0.6264, 0.9386], ["N", 0.8434, 0.4567, 0.1918], ["O", 0.5787, 0.6303, 0.8796], ["Ca", 0.3642, 0.447, 0.6614], ["Ti", 0.3237, 0.8488, 0.5004], ["O", 0.7997, 0.8343, 0.8769], ["Ca", 0.0284, 0.3636, 0.1252], ["N", 0.841, 0.6249, 0.5705], ["O", 0.4515, 0.2754, 0.6105], ["Ti", 0.8008, 0.0076, 0.491], ["Ti", 0.888, 0.4772, 0.3377], ["N", 0.0162, 0.5911, 0.3737], ["N", 0.4196, 0.2043, 0.3918], ["O", 0.3794, 0.3996, 0.057], ["Ti", 0.7046, 0.5268, 0.5479], ["Ca", 0.0788, 0.9391, 0.5252], ["O", 0.6472, 0.756, 0.6822], ["O", 0.5169, 0.7304, 0.3042], ["Ca", 0.1653, 0.4545, 0.4229], ["O", 0.1864, 0.345, 0.5784], ["O", 0.3017, 0.0008, 0.5112], ["O", 0.5784, 0.602, 0.4745], ["Ca", 0.511, 0.0557, 0.5411], ["Ca", 0.4194, 0.0442, 0.0729], ["Ti", 0.2966, 0.7826, 0.7488], ["Ca", 0.6414, 0.7872, 0.4642], ["Ca", 0.1265, 0.5692, 0.85], ["Ca", 0.9346, 0.9342, 0.2482], ["O", 0.6928, 0.741, 0.0722], ["O", 0.0459, 0.8149, 0.3692], ["N", 0.2827, 0.1665, 0.1457], ["Ti", 0.247, 0.5431, 0.1154], ["Ca", 0.1862, 0.8364, 0.0496], ["O", 0.6388, 0.4846, 0.0425], ["N", 0.2908, 0.8448, 0.3445], ["Ti", 0.4228, 0.8445, 0.2488], ["N", 0.1881, 0.6778, 0.1768], ["N", 0.8678, 0.8699, 0.496], ["O", 0.4741, 0.855, 0.547], ["O", 0.4112, 0.8956, 0.8135], ["Ca", 0.4794, 0.7705, 0.9704], ["Ti", 0.9167, 0.712, 0.4282], ["O", 0.8312, 0.9813, 0.09], ["O", 0.741, 0.4441, 0.4201], ["O", 0.2073, 0.4352, 0.2282], ["Ti", 0.9389, 0.267, 0.8884], ["O", 0.3814, 0.852, 0.1013], ["O", 0.4651, 0.1545, 0.9216], ["Ti", 0.0984, 0.3585, 0.702], ["Ti", 0.1636, 0.705, 0.3208], ["O", 0.4891, 0.5012, 0.2645], ["O", 0.0303, 0.2092, 0.7374], ["O", 0.793, 0.6963, 0.336], ["O", 0.8277, 0.1445, 0.8357], ["N", 0.3764, 0.6511, 0.7279]]}, "run_times": ["r²SCAN and HSE06 on the channel's crystal in our DFT code (8 atoms): 8 s on 16 vCPUs (Intel Xeon).", "melt, quench and vibrations of the glass with PET-MAD, 6 runs (109 atoms): 1,620 to 3,304 s each on 4 vCPUs (AMD EPYC).", "r²SCAN relaxation of the glass in our DFT code, 6 runs (109 atoms): 229 to 858 s each on 16 vCPUs (Intel Xeon).", "levels of the glass in our DFT code, once with HSE06 and twice with dielectric-dependent PBE0, 6 runs (109 atoms): 409 to 822 s each on 16 vCPUs (Intel Xeon).", "melt and quench of the insulator on the channel with PET-MAD, 10 runs (283 atoms): 1,119 to 1,711 s each on 16 vCPUs (AMD EPYC).", "r²SCAN relaxation of the stack in our DFT code, 10 runs (379 atoms): 227 to 653 s each on 16 vCPUs (Intel Xeon)."]}